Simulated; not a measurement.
{"formula": "CsAgYBr6", "space_group": "C2", "property": "orbital make-up of the electronic states", "method": {"name": "r²SCAN+rVV10, with Löwdin's projections of the states", "program": "our DFT code", "known_error": "In our tests on 61 crystals, our DFT code and VASP agreed within 0.05 eV on a centre and 1 point on a share nine times in ten, but another choice of orbitals often changes a share by 10 to 60% of itself, and typically moves a centre by 0.1 eV, or by 0.3 for an early metal's d and 0.7 for a metal's p."}, "notes": ["Our DFT code projects the states on free atoms' orbitals, made orthogonal by Löwdin's method, and our own script averages over energy, so counts and shares are approximate.", "A shell's centre is the mean energy of the middle 80% of its filled states, over all its element's atoms, and its marks are the means around their 10% and 90% points. Its count includes its share of the bonds, so a formally empty shell has one too.", "Energies are from the valence-band top, and states are counted down to −12 eV, or −17 for Cs 5p, Y 4d and Br 4p. A shell may have gaps between its marks, so its centre is a mean and needn't be a level. Weight in a distant band can pull a mark far out, and the centre too.", "The shares of the highest filled and the lowest empty state are means over any states that are degenerate with them. Those within 0.3 eV can differ, since a flatter band nearby can outweigh that state.", "The rest of the states lies in shells that aren't named, such as most elements' outer s, or in no orbital, as between the atoms. Most metals' empty p shells aren't projected on, so their neighbours' counts and shares take in part of that weight.", "The empty d shell of Cs isn't projected on, so the other atoms' shares take in part of that weight.", "The d shell of Y is wide enough to take in part of the neighbours' states, so its weight in the filled states can be too high.", "These states are calculated without spin–orbit coupling, which would split Br 4p and Cs 5p.", "The remaining notes are on the crystal's structure and ground state.", "Without a U, the gap in r²SCAN+rVV10 of a compound with moments on an open d shell can be several times too narrow.", "r²SCAN+rVV10 can choose the wrong magnetic order, or give one to a crystal that really has none."], "values": {"filled_shells": {"Cs 5p": {"electrons_per_atom": 6.0, "centre_eV": -6.98, "lower_mark_eV": -7.0, "upper_mark_eV": -6.9}, "Ag 4d": {"electrons_per_atom": 9.6, "centre_eV": -3.27, "lower_mark_eV": -4.3, "upper_mark_eV": -1.3}, "Y 4d": {"electrons_per_atom": 1.7, "centre_eV": null, "lower_mark_eV": null, "upper_mark_eV": -1.2}, "Br 4p": {"electrons_per_atom": 5.5, "centre_eV": -1.71, "lower_mark_eV": -3.3, "upper_mark_eV": -0.7}}, "shares_within_0.3_eV_of_the_valence_band_top_percent": {"Br 4p": 76, "Ag 4d": 21, "Y 4d": 1, "the rest": 2}, "shares_within_0.3_eV_of_the_conduction_band_bottom_percent": {"Br 4p": 68, "Ag 4d": 29, "Y 4d": 1, "the rest": 2}, "shares_of_the_highest_filled_state_percent": {"Br 4p": 76, "Ag 4d": 21, "the rest": 2}, "shares_of_the_lowest_empty_state_percent": {"Br 4p": 67, "Ag 4d": 29, "Y 4d": 1, "the rest": 3}}, "structure": {"cell": {"a": 7.471, "b": 11.64, "c": 8.037, "beta": 95.36}, "sites": [["Cs", "2a", 0, 0, 0], ["Ag", "2b", 0, 0.3031, 0.5], ["Y", "2b", 0, 0.6541, 0.5], ["Br", "4c", 0.1256, 0.4645, 0.7021], ["Br", "4c", 0.1856, 0.787, 0.7354], ["Br", "4c", 0.1893, 0.1484, 0.6747]], "relaxed_in": "r²SCAN+rVV10", "starting_structure": "a calculated one from the Alexandria database"}, "ground_state": {"method": "r²SCAN+rVV10", "program": "our DFT code", "energy_above_hull_meV_per_atom": 81, "magnetic_order": "antiferromagnetic"}, "notes_on_the_results": {"notes": ["Part of Y 4d lies far down, among the s bands, which pull its lower mark down to −13.3 eV, and can pull its centre too, which comes out at −3.23 eV, so neither is given as a value.", "The highest energy at which Cs 5p holds most of the states is −6.94 eV, and the next band begins 2.20 eV above that."]}, "run_times": {"this_property": ["Our DFT code, r²SCAN+rVV10 single point with density of states (18 atoms, 60 k-points, 280-point k-mesh for the density of states, spin-polarised): 5.0 min on 16 vCPUs (Intel Xeon)."]}}